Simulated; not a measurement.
{"formula": "Cd8Te7Se", "space_group": "F-43m", "property": "point defect", "of": {"defect": "interstitial Se"}, "method": {"name": "r²SCAN+rVV10 supercell at one k-point, searched from several starting structures in PBEsol, corrected for its size, and set against HSE06's band edges, with the energies of the states that are stable or nearly so from a larger supercell of 128 atoms", "program": "VASP 6.6.1, with our DFT code for the band edges and the permittivity, and pydefect 0.10.1 for the correction", "known_error": "This sort of defect wasn't checked systematically, but donors' levels deeper than 0.1 eV were 0.4 eV from measured ones on average, and anion vacancies' 0.6 eV; formation energies were 0.5 eV off for Schottky and Frenkel pairs, nearly all in halides, and a like calculation of neutral oxygen vacancies was 0.8 eV off; those tests had no larger supercell."}, "notes": ["Charges from +2 to −2 were calculated, in a supercell of 64 atoms whose images lie 12.9 Å apart. There, at one mean-value k-point, away from Γ, VASP relaxed 40 defect structures with PBEsol, and then, with r²SCAN+rVV10, the best at each charge that the defect held. A relaxation stops, often at its first step in the second functional, once it is predicted to gain under 4 meV more in the first or 8 meV in the second, and that gain is counted. One that runs out of steps may have up to 50 meV left. The size correction (after Kumagai and Oba) uses a static permittivity of 10.5.", "Only its likeliest places were calculated, so a lower one may have been missed. Only the nearest neighbours are listed, so longer bonds may be left out.", "The remaining notes are on the crystal's structure and ground state.", "Without spin–orbit coupling, a narrow gap in r²SCAN+rVV10 of a compound of Sb, Te, Hg or Tl can be too wide as well as too narrow.", "With spin–orbit coupling a gap in r²SCAN+rVV10 is usually too narrow, so it needn't be nearer the real one than the gap without."], "caution": "The crystal's structure or ground state is in some doubt; see the notes after the results.", "values": {"host_band_gap_eV": 1.4, "stable_charges": [0], "transition_levels": [], "formation_energy_with_fermi_level_at_valence_band_top_eV": {"+2": 1.5, "+1": 1.54, "0": 1.48, "-1": 3.84, "-2": 5.11}, "formation_energy_with_fermi_level_in_mid_gap_eV": 1.48, "growth_for_these_energies": {"favours_the_defect": "most", "chemical_potentials_from_elements_at_0_K_eV": {"Se": -0.42}, "in_equilibrium_with": ["the phases into which the crystal would decompose, in its place", "elemental Te", "solid CdSe from the Materials Project"]}, "opposite_growth": {"chemical_potentials_from_elements_at_0_K_eV": {"Se": -1.45}, "in_equilibrium_with": ["the phases into which the crystal would decompose, in its place", "elemental Cd", "solid CdTe from the Materials Project"], "adds_to_formation_energy_eV": 1.03}}, "structure": {"cell": {"a": 12.931}, "sites": [["Cd", "16e", 0.1254, 0.1254, 0.1254], ["Cd", "16e", 0.6201, 0.6201, 0.6201], ["Te", "4a", 0, 0, 0], ["Te", "24g", 0.5011, 0.25, 0.25], ["Se", "4b", 0.5, 0.5, 0.5]], "relaxed_in": "r²SCAN+rVV10", "starting_structure": "an ordered model of a disordered alloy, made by putting other elements into a structure from the Materials Project or the Crystallography Open Database and relaxing it with the learned potential PET-OMat"}, "ground_state": {"method": "r²SCAN+rVV10", "program": "our DFT code", "energy_above_hull_meV_per_atom": 7, "magnetic_order": "none"}, "notes_on_the_results": {"notes": ["Aligned by the mean electrostatic potential, HSE06's valence-band top lies 0.22 eV below r²SCAN+rVV10's, and its conduction-band bottom 0.21 eV above r²SCAN+rVV10's, whose gap is 0.97 eV with the supercell's settings. These values leave out spin–orbit coupling, which narrows the ground state's gap by 0.25 eV. Unless it is said below, a deep level stays put while those edges move, so its depth changes by that edge's shift.", "With r²SCAN+rVV10, VASP also relaxed the states that are stable or nearly so in a larger supercell, of 128 atoms whose images lie 18.3 Å apart, and corrected them likewise. That changed their energies by +0.17 eV at +2, +0.03 eV at +1 and +0.07 eV at 0. The results include those changes, while the structures and any other state's energy are the first cell's. Counting from the valence-band top, the first cell alone gave (+2/0) at 0.04 eV.", "The defect is neutral at every Fermi level, with no level in the gap. No positive state was found to be stable in the gap (though the crossing (+2/0) lies only 0.01 eV inside the valence band). No negative state was found to be stable in the gap (though the crossing (0/−2) lies only 0.42 eV inside the conduction band).", "At a charge of 0, it has 1 Se at 2.40 Å and 2 Cd at 2.63 to 2.69 Å, and one Se atom has moved 1.3 Å away from it.", "At a charge of +2 it or the atoms near it can rearrange, but the best such structure that was found misses being stable by 0.03 eV where it comes nearest: it has 3 Te at 2.75 Å and 3 Cd at 3.10 Å.", "These energies put the crystal 7 meV per atom above its competing phases of other formulas, which is within the functional's error, so it is taken as level with them, which narrows the chemical potentials' range or fixes them. From its element at 0 K, whatever else that would form, it costs 0.42 eV less.", "The remaining notes are on the crystal's structure and ground state.", "The ground state's band edges weren't searched for again with spin–orbit coupling, so its gap with that may be too wide."]}, "run_times": {"this_property": ["Our DFT code, r²SCAN single point, 2 runs (16 atoms): 13 s (16 k-points) and 24 s (4×4×4 k-mesh) on 4 vCPUs (AMD EPYC).", "Our DFT code, r²SCAN single point with band energies, 3 runs (16 atoms): from 15 s (16 k-points, bands at 2 k-points) to 37 s (16 k-points, bands at 22 k-points) on 4 vCPUs (AMD EPYC), summing to 67 s.", "Our DFT code, HSE06 single point with band energies (16 atoms, 3×3×3 k-mesh, bands at 1 k-point): 1.8 min on 16 vCPUs (AMD EPYC).", "Our DFT code, r²SCAN DFPT Γ-point phonons, permittivity and Born charges with their ground state (16 atoms, 4×4×4 k-mesh, 6×6×6 k-mesh for the density and further k-points of its own for the field's response): 3.1 min on 16 vCPUs (AMD EPYC).", "pydefect, finite-size charge corrections, 33 runs: 2 to 4 s each on 4 vCPUs, summing to 85 s.", "Its runs, timed or not, include those on the perfect crystal, and any on an element, but not those behind its hull of competing phases."]}}